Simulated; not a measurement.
{"formula": "AuGa4S7", "space_group": "Pmn2_1", "property": "band gap", "method": {"name": "HSE06, without phonons or spin–orbit coupling, but for the values that name the coupling", "program": "dft", "known_error": "We have no test on such magnets, and in our tests on 44 magnetic insulators of 3d metals HSE06 missed the measured gap by 0.7 eV on average."}, "notes": ["Whether the gap is direct is judged in the zone of the magnetic cell, which is twice as large as the crystal's primitive cell and folds its bands.", "That is with the moments along c, and is only an estimate, since a magnet's band edges may be other states in the two methods.", "The remaining notes are on the crystal's structure and ground state.", "r²SCAN+rVV10 can choose the wrong magnetic order, or give one to a crystal that really has none."], "caution": "The crystal's structure or ground state is in some doubt; see the notes after the results.", "values": {"band_gap_eV": 0.62, "gap_type": "indirect, but nearly direct", "least_direct_gap_eV": 0.64, "band_gap_with_spin_orbit_eV": 0.6, "sizes_of_the_largest_moments_within_atomic_spheres_μB": {"Au": 0.2, "S": 0.14}}, "structure": {"cell": {"a": 14.37, "b": 6.581, "c": 6.122}, "sites": [["Au", "2a", 0, 0.1443, 0], ["Ga", "4b", 0.1284, 0.6692, 0.1243], ["Ga", "4b", 0.2453, 0.8288, 0.6], ["S", "2a", 0, 0.7921, 0.9485], ["S", "4b", 0.119, 0.6658, 0.4853], ["S", "4b", 0.1334, 0.3538, 0.9606], ["S", "4b", 0.244, 0.1607, 0.4784]], "relaxed_in": "r²SCAN+rVV10", "starting_structure": "a calculated one from the Alexandria database"}, "ground_state": {"method": "r²SCAN+rVV10", "program": "dft", "energy_above_hull_meV_per_atom": 133, "band_gap_eV": 0.17, "band_gap_with_spin_orbit_eV": 0.15, "magnetic_order": "antiferromagnetic"}, "notes_on_the_results": {"notes": ["The gap with spin–orbit coupling is HSE06's, less the 0.02 eV that the coupling takes from the gap in r²SCAN+rVV10 on this structure.", "The coupling changes the ground state's gap by at most a third, and on average narrows its direct gaps by under a third of the least one, so the bands are taken not to be inverted by it.", "The remaining notes are on the crystal's structure and ground state.", "The ground state's band edges weren't searched for again with spin–orbit coupling, so its gap with that may be too wide."]}, "run_times": {"this_property": ["HSE06 single point with band energies, 2 runs (48 atoms, 9 k-points, spin-polarised): 2.5 min (bands at 3 k-points) and 4.5 min (bands at 7 k-points) on 32 vCPUs (AMD EPYC)."]}}